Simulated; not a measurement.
{"formula": "VH2", "space_group": "I4/mmm", "property": "surface energy and work function", "of": {"face": "(1 1 0)", "termination": "half a plane of V, with 2 H at 1.09 Å beneath it as cut"}, "method": {"name": "r²SCAN on a slab", "program": "dft", "known_error": "In our r²SCAN tests on four faces of Fe and Ni, work functions were 0.25 to 1.0 eV too low, and Fe's mean surface energy matched measurement; other magnets' are untested."}, "notes": ["The surface stress is rough: in our test on one face of a metal, it went from 0.8 to 1.9 N/m with the mesh and the thickness.", "The moments are sizes, for each element's outermost atoms, however deep those lie. Each is within a sphere whose radius is about 0.4 of its atom's shortest bond, so a change in that bond at the face changes the value by that alone.", "The cut leaves half of one plane on each side, and a face that ends in a whole plane can have very different values.", "The cut breaks 66.1 V–V (3.01 to 3.09 Å) and 44.1 V–H (1.86 Å) bonds per nm², for the two new faces together.", "The slab is bare and stoichiometric. A learned potential (PET-OMat) chose its cut and starting positions, from which r²SCAN relaxed it. A reconstruction may have been missed, and no other thickness was tried."], "caution": "Some of these results are doubtful; see the notes after them.", "structure": {"cell": {"a": 3.087, "c": 4.155}, "sites": [["V", "2a", 0, 0, 0], ["H", "4d", 0, 0.5, 0.25]], "relaxed_in": "r²SCAN", "starting_structure": "a measured one from the Crystallography Open Database", "slab": {"atoms": 60, "thickness_A": 10.9, "surface_cell": {"a": 4.37, "b": 8.31, "gamma": 90.0}}}, "values": {"surface_energy_J_per_m2": 2.25, "work_function_eV": 3.05, "tensile_surface_stress_averaged_over_directions_N_per_m": -1.6, "outer_atoms_move_out_from_slab_middle_A": {"V": -0.71}, "moment_within_spheres_of_topmost_atoms_μB": {"V": 1.46}, "their_moment_within_spheres_in_the_crystal_μB": {"V": 1.31}}, "ground_state": {"method": "r²SCAN", "program": "dft", "energy_above_hull_meV_per_atom": 0, "magnetic_order": "antiferromagnetic"}, "notes_on_the_results": {"notes": ["The slab was started in the crystal's magnetic order, and no other was tried, but the spins of some V atoms near a face turned over.", "The remaining notes are on the crystal's structure and ground state.", "The crystal's relaxation began in space group Fm-3m with 3 atoms in the primitive cell, and didn't keep that symmetry.", "Only some starts reach its moments, and DFT often gives such a metal moments that the real one lacks, so this one's may not be real."]}, "run_times": {"this_property": ["The learned potential PET-OMat, first guess at the structure, which DFT may not use (6 atoms): 10 s on 4 vCPUs (AMD EPYC).", "The learned potential PET-OMat, screening and relaxations of candidate slabs, 3 runs (at most 96 atoms): from 34 s (1 face) to 2.5 min (12 faces) on 16 vCPUs (AMD EPYC), summing to 4.1 min.", "r²SCAN relaxation in a fixed cell, 4 runs (spin-polarised, cell with vacuum): from 21 s (30 atoms, 84 k-points, 8 steps) to 54 s (60 atoms, 45 k-points, 4 steps) on 16 vCPUs (AMD EPYC), summing to 2.5 min.", "r²SCAN single point, 8 runs (spin-polarised): from 10 s (6 atoms, 4,914 k-points) to 63 s (60 atoms, 91 k-points, cell with vacuum) on 16 vCPUs, summing to 4.2 min.", "Together these used 2.9 vCPU-hours.", "These runs were for 4 cuts of its faces together."]}}